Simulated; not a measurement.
{"property": "binding of a point defect to a dislocation", "host": "Si", "host_structure": "diamond-cubic", "dislocation": "30° Shockley partial", "burgers_vector": "1/6⟨112⟩, 2.22 Å long", "line": "⟨110⟩", "glide_plane": "{111}", "form": "glide set, with its core atoms paired along the line", "defect": "V in place of Si", "series": ["Substitutes for Si, and its vacancy, at the 30° Shockley partial in Si, by defect", "V in place of Si at the dislocations of Si, by dislocation", "Substitutional V at the 30° Shockley partial in diamond-cubic elements, by host"], "definition": "The defect's energy in the perfect crystal less that at its best place found at the core, each over the same cell without it, so that a positive value means attraction. The defect is defined by the atoms added and removed, and may take any shape. The main value has the Fermi level at the middle of each method's own gap, and on each side the charge that HSE06 makes stable there, among those found. The cores' own bands keep their filling.", "cell": "A periodic cell of 576 atoms, 15.4 Å long along the line, has two straight dislocations of opposite sign, joined by a ribbon of intrinsic stacking fault. Each lies 18 Å from the nearest other, and the cell was strained to cancel its mean stress, except along the line. One dislocation takes the defect.", "method": "Plane-wave PAW DFT in our DFT code, at 0 K, with no vibrations or spin–orbit coupling. Every run has a cutoff of 330 eV (the middle of its fade, and below the program's default for many elements) and Gaussian smearing of 0.01 eV. r²SCAN relaxed the structures, at its own lattice. The values in HSE06 and a dielectric-dependent r²SCAN hybrid (8.5% exact exchange, which is 1/ε∞ in r²SCAN) are single points on those. Each supercell's energy follows our DFT code's search for lower electronic states, magnetic ones included. The reference is a perfect supercell of 576 atoms with the same length along the line. Forces are under 0.02 eV/Å, at the k-point (¼, ¼, ¼). Charged cells have Kumagai and Oba's correction, with r²SCAN's static permittivity (a mean of 11.7), and the two cells are aligned by the potential at the atoms farthest from the cores. A charge counts only where our own test finds its carriers bound to the defect, and not spread through the cell or along a core. A carrier that only a hybrid's own relaxation would trap is missed.", "search": "At the core the learned potential PET-OMat made 79 relaxations, from unlike sites and from random leaps. At each charge of the main search another learned potential relaxed 59 starts. DFT relaxed 10 structures: the lowest of those and some sites picked for their strain or bonding, and at other charges its own lowest and some with a bond opened. The perfect crystal was searched likewise, with 9 in DFT. At the charge −1 HSE06 prefers a state at the core whose place or spin is like the crystal's, and which lies 0.04 eV above r²SCAN's best in r²SCAN, so every method takes that one.", "known_errors": "This kind of calculation missed its small check against measurements. In Si, r²SCAN binds neutral O 44% and neutral B 90% more strongly than measured, and neutral Au 53% more weakly, though measurements average over sites. A weaker check of sites, mostly against images of nitride alloys, passed with 9 of 10: in eight cases in GaN, AlN and diamond (four from one experiment) r²SCAN puts the solute on the observed side of the core, as its size alone would, and in GaN it picks the dislocation that gathers more Al, but not the one that gathers more Mg. Binding energies in other hosts, and the charge levels, are unchecked. In 15 repeats, a cell with 1.8 times the atoms changed r²SCAN's binding by 0.025 eV (3%) on average, and by up to 0.08 eV (20%) for a charged dopant in GaAs. In 5, a longer line changed it by 0.016 eV (1%) on average. In 29 random cases, two searches from different seeds, one twice as wide and neither with exchanges of atoms, gave main values within 0.05 eV in 25. For a vacancy and an interstitial in SiC they differed by 0.6 and 0.7 eV (19 and 66%). In 6 cases the energy at some charge differed by over 0.1 eV, so the other charges and the levels are less sure. On 67 bindings in 14 semiconductors, r²SCAN in VASP differed by 0.024 eV (2%) on average, and at most by 0.18 eV (43%), for Cu in InP. That leaves out five in which VASP ended in another spin state, and those in which it gave no value. In 58 tests of r²SCAN, PBEsol and RPBE on small cells, these settings gave forces within 0.5% of those at 600 eV with the default cores.", "doubts": ["Some of these results are doubtful; see the notes after them."], "charge": {"at_the_core": -1, "in_the_perfect_crystal": -1}, "binding_energy_eV": {"r²SCAN": 0.47, "HSE06": 0.53, "dielectric-dependent r²SCAN hybrid": 0.5}, "agreement": "All find attraction. They span 0.06 eV, or 12% of their mean size.", "by_charge": {"+1": {"r²SCAN at the core": "7 Si at 2.38–2.88 Å, 0.0 μB, but not stable while the clean core is neutral, so the core itself may hold these carriers", "r²SCAN in the perfect crystal": "4 Si at 2.37–2.66 Å, 0.0 μB, and metastable, as freeing carriers to a band gains 0.45 eV"}, "0": {"r²SCAN at the core": "7 Si at 2.42–2.84 Å, 1.0 μB", "r²SCAN in the perfect crystal": "4 Si at 2.44 Å, 1.0 μB", "binding_eV": {"r²SCAN": 0.92, "HSE06": 0.85}}, "−1": {"r²SCAN at the core": "4 Si at 2.39–2.52 Å, 2.0 μB", "r²SCAN in the perfect crystal": "4 Si at 2.43 Å, 2.0 μB", "binding_eV": {"r²SCAN": 0.47, "HSE06": 0.53}}}, "charge_levels": {"about": "Transitions between the charges that count, in eV above the perfect crystal's valence edge, so with no shallow, hydrogen-like ones. HSE06 has only the charges that r²SCAN makes stable in or near its gap, at the core or in the crystal. The core's are given only within the window in which the clean core stays neutral, as judged by the clean array's bands and by opening a bond to trap two carriers.", "r²SCAN": {"crystal's_gap": 0.77, "in_the_perfect_crystal": {"0/−1": 0.1}, "window": [0.14, 0.73], "at_the_core": {"0/−1": 0.54}, "binding_eV_with_the_Fermi_level_at_the_window's_ends": [0.87, 0.47]}, "HSE06": {"crystal's_gap": 1.15, "in_the_perfect_crystal": {"0/−1": 0.23}, "window": [0.16, 1.11], "at_the_core": {"0/−1": 0.56}, "binding_eV_with_the_Fermi_level_at_the_window's_ends": [0.85, 0.53]}}, "by_place": {"about": "r²SCAN's binding at each unlike place that it relaxed, with the charge 0 there and in the perfect crystal. It leaves out 1 where the defect didn't hold that charge or the other dislocation changed, which may be lower.", "columns": ["x from the core's middle (Å)", "y", "the clean site's volume (% over the crystal's)", "nearest atoms", "binding (eV)"], "rows": [[-0.7, 1.2, 1.1, "7 Si at 2.42–2.84 Å", 0.92], [0.7, 1.1, 1.9, "6 Si at 2.39–2.91 Å", 0.82], [-1.7, -0.2, 8.3, "4 Si at 2.44–2.50 Å", 0.49], [-1.1, 3.0, -5.0, "6 Si at 2.33–2.73 Å", 0.2]]}, "structures_in_r²SCAN": {"about": "Of the main states. Atoms are given in Å from the guest, with z along the line, and at the core y normal to {111}. The crystal's nearest neighbours are 2.36 Å apart. A Löwdin charge depends on its basis, and suits only a comparison of the two places.", "clean_core": {"period_ang": 7.7, "in_7.70_ang_of_line": {"rings_of_3_4_5_or_7_atoms": {"5": 3}, "atoms_without_their_four_usual_neighbours": {}}, "shortest_and_longest_bonds_ang": {"Si–Si": [2.31, 2.46]}, "least_and_greatest_bond_angle_deg": [90, 126]}, "at_the_core": {"ang_from_the_core's_middle": 3.2, "side": "away from the extra half-plane (stretched)", "clean_site's_Voronoi_volume_percent_over_the_crystal's": 3.7, "clean_site's_neighbours": {"Si": 4}, "electron's_potential_energy_at_the_clean_site_over_the_far_atoms'_eV": -0.22, "nearest_atoms": "4 Si at 2.39–2.52 Å", "ang_off_its_site": 0.07, "host_atoms_that_moved_over_0.3_bonds": 0, "Lowdin_charge_e": 0.74, "moment_added_to_the_cell_muB": 2.0, "guest's_Hirshfeld_moment_muB": 1.97, "charge_correction_eV": 0.06, "atoms": ["V 0.00 0.00 0.00", "Si -1.24 0.68 1.93", "Si -0.04 -2.47 0.13", "Si 2.34 0.71 0.51", "Si -1.33 0.78 -1.99", "Si -1.38 3.01 1.41", "Si 3.36 -0.12 -1.46", "Si -0.07 -0.02 -3.79", "Si 1.07 -3.26 -1.76", "Si -0.04 -0.05 3.91", "Si -3.47 -0.11 1.82", "Si -2.28 -3.27 0.01", "Si 1.08 -3.27 2.08", "Si 0.58 4.00 0.47", "Si -3.50 -0.11 -2.07", "Si 2.21 0.69 -3.39", "Si 2.66 3.03 0.80", "Si 3.42 -0.12 2.40", "Si -1.58 3.07 -2.37"]}, "in_the_perfect_crystal": {"nearest_atoms": "4 Si at 2.43 Å", "ang_off_its_site": 0.0, "host_atoms_that_moved_over_0.3_bonds": 0, "Lowdin_charge_e": 0.72, "moment_added_to_the_cell_muB": 2.0, "guest's_Hirshfeld_moment_muB": 1.9, "charge_correction_eV": 0.06, "atoms": ["V 0.00 0.00 0.00", "Si 1.15 -0.81 1.98", "Si 1.15 -0.81 -1.98", "Si -2.30 -0.81 0.00", "Si 0.00 2.43 0.00", "Si 0.01 -0.01 3.86", "Si 0.01 -0.01 -3.86", "Si -3.36 -0.01 1.93", "Si -3.35 -0.01 -1.93", "Si -1.11 3.17 1.93", "Si -1.11 3.17 -1.93", "Si 2.23 3.16 0.00", "Si -2.24 -3.15 0.00", "Si 3.35 -0.01 1.94", "Si 3.35 -0.01 -1.94", "Si 1.12 -3.16 1.94", "Si 1.12 -3.16 -1.94"]}}, "notes_on_the_results": {"doubts": ["The main values are for the charge and the state that HSE06 prefers at the core. At that charge r²SCAN's own best binds by 0.04 eV more, and it may prefer another charge, so the methods agree more than they otherwise would."]}, "run_times": ["r²SCAN relaxation of the host alone in the dipole's cell, with a search for lower electronic states, in our DFT code (576 atoms): 293 s on 32 vCPUs (AMD EPYC).", "a search of a defect's sites and shapes, with the learned potential PET-OMat, 2 runs (576 atoms): 163 to 281 s each on 16 vCPUs (AMD EPYC).", "r²SCAN relaxation of the defect in the dipole's cell, with a search for lower electronic states, in our DFT code, 10 runs (576 atoms): 44 to 121 s each on one H100.", "relaxations with a learned potential, and not DFT, 6 runs (576 atoms): 4 to 12 s each on one shared H100.", "HSE06 single point of the defect in the dipole's cell, with a search for lower electronic states, in our DFT code, 4 runs (576 atoms): 73 to 252 s each on one H100.", "HSE06 single point of the host alone in the dipole's cell, with a search for lower electronic states, in our DFT code (576 atoms): 46 s on one H100.", "r²SCAN relaxation of carriers that the clean core traps, in the dipole's cell, with a search for lower electronic states, in our DFT code, 2 runs (576 atoms): 335 to 360 s each on 32 vCPUs (AMD EPYC).", "dielectric-dependent r²SCAN hybrid single point of the defect in the dipole's cell, with a search for lower electronic states, in our DFT code, 2 runs (576 atoms): 88 to 122 s each on one H100.", "dielectric-dependent r²SCAN hybrid single point of the host alone in the dipole's cell, with a search for lower electronic states, in our DFT code (576 atoms): 57 s on one H200.", "r²SCAN relaxation of the host alone in the perfect supercell, with a search for lower electronic states, in our DFT code (576 atoms): 321 s on 32 vCPUs (AMD EPYC).", "r²SCAN relaxation of the defect in the perfect supercell, with a search for lower electronic states, in our DFT code, 9 runs (576 atoms): 48 to 272 s each on one H100.", "HSE06 single point of the defect in the perfect supercell, with a search for lower electronic states, in our DFT code, 2 runs (576 atoms): 68 to 451 s each on one H100.", "HSE06 single point of the host alone in the perfect supercell, with a search for lower electronic states, in our DFT code (576 atoms): 47 s on one H100.", "dielectric-dependent r²SCAN hybrid single point of the defect in the perfect supercell, with a search for lower electronic states, in our DFT code (576 atoms): 76 s on one H100.", "dielectric-dependent r²SCAN hybrid single point of the host alone in the perfect supercell, with a search for lower electronic states, in our DFT code (576 atoms): 56 s on one H200."]}